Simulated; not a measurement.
{"formula": "Hf3ZrO8", "space_group": "P1", "property": "electronic permittivity and Born charges", "method": {"name": "HSE06 perturbation theory, with the ions held, on the structure from r²SCAN", "program": "dft", "known_error": "In our tests of HSE06 on 19 crystals without moments, the electronic permittivity was typically 2% from the measured one, and at worst 35% too low."}, "notes": ["Those differ slightly, which adds to the error of any difference between the runs, and can by itself fail a check.", "The indices and the reflectance, at normal incidence, hold well below the gap and above the vibrations, and the polarisability is by Clausius and Mossotti's relation. A single permittivity is a mean over directions, and the single index and the reflectance follow from the mean electronic permittivity. The principal indices are listed lowest first, and the birefringence is their spread.", "Tensors have x along a and y in the plane of a and b, and a Born tensor is that of the atom at its site's listed position, with a row for each direction of the field. An element's sites are numbered in the structure's order.", "The structure's stability wasn't tested in HSE06.", "The values leave out spin–orbit coupling.", "The remaining notes are on the crystal's structure and ground state.", "The gap in r²SCAN is typically 20 to 30% too narrow, by our tests."], "caution": "Some of these results are doubtful; see the notes after them.", "structure": {"cell": {"a": 5.041, "b": 5.069, "c": 5.256, "alpha": 90.09, "beta": 90.01, "gamma": 90.15}, "sites": [["Hf", "1a", 0, 0, 0], ["Hf", "1a", 0, 0.5007, 0.4353], ["Hf", "1a", 0.5346, 0.5004, 0.9356], ["Zr", "1a", 0.5329, 0.0008, 0.4989], ["O", "1a", 0.1954, 0.1417, 0.3358], ["O", "1a", 0.2008, 0.6429, 0.1035], ["O", "1a", 0.3369, 0.1406, 0.8374], ["O", "1a", 0.3373, 0.6371, 0.6027], ["O", "1a", 0.7301, 0.2514, 0.1981], ["O", "1a", 0.7312, 0.7498, 0.2353], ["O", "1a", 0.8069, 0.2504, 0.7001], ["O", "1a", 0.8076, 0.7491, 0.7367]], "relaxed_in": "r²SCAN", "starting_structure": "an ordered model of a disordered alloy, made by putting other elements into a structure from the Materials Project or the Crystallography Open Database and relaxing it with the learned potential PET-OMat"}, "values": {"electronic_permittivity": 4.49, "refractive_index": 2.12, "principal_refractive_indices": [2.1, 2.105, 2.149], "birefringence": 0.049, "reflectance_below_the_gap": 0.129, "electronic_polarisability_Å3_per_formula_unit": 17.2, "electronic_permittivity_tensor": [[4.62, -0.01, 0], [-0.01, 4.43, 0], [0, 0, 4.41]], "born_charges_e": [{"site": "Hf1", "mean": 5.17, "tensor": [[5.45, 0.19, 0.35], [0.19, 4.92, 0.01], [-0.03, -0.05, 5.14]]}, {"site": "Hf2", "mean": 5.16, "tensor": [[5.44, 0.1, -0.31], [0.22, 5.03, -0.01], [-0.01, 0.01, 5.02]]}, {"site": "Hf3", "mean": 5.16, "tensor": [[5.32, -0.16, 0.3], [-0.23, 5.02, -0.05], [0.05, 0.06, 5.13]]}, {"site": "Zr", "mean": 5.24, "tensor": [[5.5, -0.17, -0.28], [-0.25, 5.06, 0.05], [0.03, -0.02, 5.15]]}, {"site": "O1", "mean": -2.65, "tensor": [[-2.99, 0.74, -0.78], [0.7, -2.5, -0.28], [-0.94, -0.25, -2.45]]}, {"site": "O2", "mean": -2.61, "tensor": [[-2.91, 0.68, 0.72], [0.64, -2.47, 0.29], [0.89, 0.27, -2.46]]}, {"site": "O3", "mean": -2.62, "tensor": [[-2.9, -0.69, 0.74], [-0.65, -2.48, -0.29], [0.92, -0.28, -2.48]]}, {"site": "O4", "mean": -2.62, "tensor": [[-2.89, -0.67, -0.74], [-0.65, -2.51, 0.32], [-0.9, 0.3, -2.46]]}, {"site": "O5", "mean": -2.56, "tensor": [[-2.5, 0.21, -0.11], [0.18, -2.52, 0.25], [-0.16, 0.24, -2.66]]}, {"site": "O6", "mean": -2.57, "tensor": [[-2.52, 0.23, 0.13], [0.2, -2.52, -0.27], [0.18, -0.24, -2.66]]}, {"site": "O7", "mean": -2.56, "tensor": [[-2.51, -0.23, 0.08], [-0.19, -2.53, 0.25], [0.12, 0.21, -2.64]]}, {"site": "O8", "mean": -2.55, "tensor": [[-2.49, -0.22, -0.1], [-0.17, -2.51, -0.26], [-0.16, -0.25, -2.65]]}]}, "ground_state": {"method": "r²SCAN", "program": "dft", "energy_above_hull_meV_per_atom": 20, "magnetic_order": "none"}, "notes_on_the_results": {"notes": ["The field's k-mesh was a little too coarse. So HSE06's response is corrected by two thirds of the change that r²SCAN shows from that mesh to a converged one, since HSE06's electronic permittivity changed by about that share in our tests. Uncorrected, the mean electronic permittivity is 4.43."]}, "run_times": {"this_property": ["HSE06 single point (12 atoms, 16 k-points): 11 s on 16 vCPUs (AMD EPYC).", "HSE06 DFPT permittivity and Born charges with their ground state (12 atoms, 16 k-points): 2.3 min on 16 vCPUs (AMD EPYC 9R45).", "r²SCAN DFPT permittivity and Born charges with their ground state (12 atoms, 16 k-points): 59 s on 4 vCPUs (Intel Xeon 6975P-C).", "r²SCAN DFPT permittivity and Born charges with their ground state (12 atoms, 90 k-points, 90-point k-mesh for the density and further k-points of its own for the field's response): 11 s on 16 vCPUs (AMD EPYC).", "Together these used 46 vCPU-minutes."]}}